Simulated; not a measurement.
{"formula": "InBO3", "space_group": "R-3c", "property": "infrared spectrum", "method": {"name": "r²SCAN, from the harmonic vibrations at Γ and the Born charges", "program": "dft", "known_error": "In our tests of r²SCAN on 200 measured infrared and Raman lines of 41 crystals, half of the frequencies were within 1.6% and nine in ten within 7%, soft ones worst, but no intensity was compared with a measurement."}, "notes": ["By symmetry, the optical modes are A1g + 4Eg, seen in Raman spectra alone; 3A2u + 5Eu, seen in infrared spectra alone; and 2A1u + 3A2g, seen in neither.", "The lines are at their harmonic, transverse frequencies. Stability away from Γ wasn't calculated. Only some are described one by one, mostly the strongest. Intensities are areas, averaged over directions and for a mole of the formula as it's written. A relative one has the largest as 100, and is null where symmetry forbids the line. Brackets give the direction of the field that is absorbed. Only the main shares of the kinetic energy are given. A line with no motion named may still stretch bonds.", "The remaining notes are on the crystal's structure and ground state.", "The gap in r²SCAN is typically 20 to 30% too narrow, by our tests."], "structure": {"cell": {"a": 4.841, "c": 15.513}, "sites": [["In", "6b", 0, 0, 0], ["B", "6a", 0, 0, 0.25], ["O", "18e", 0.2844, 0, 0.25]], "relaxed_in": "r²SCAN", "starting_structure": "a measured one from the Crystallography Open Database"}, "values": {"infrared_active_lines": 8, "strongest_line_cm-1": 1239, "its_intensity_km_per_mol": 2730, "total_intensity_km_per_mol": 4064, "highest_polar_longitudinal_frequency_cm-1": 1389, "lines": [{"frequency_cm-1": 155, "symmetry": "Eu (⊥ c)", "relative_intensity": 2, "raman_active": false, "kinetic_energy": "In 70%, O 29%"}, {"frequency_cm-1": 178, "symmetry": "A2u (∥ c)", "relative_intensity": 6, "raman_active": false, "kinetic_energy": "O 71%, In 23%"}, {"frequency_cm-1": 213, "symmetry": "Eu (⊥ c)", "relative_intensity": 7, "raman_active": false, "kinetic_energy": "O 54%, In 45%"}, {"frequency_cm-1": 354, "symmetry": "Eu (⊥ c)", "relative_intensity": 16, "raman_active": false, "kinetic_energy": "O 72%, In 19%", "motion": "stretches In–O"}, {"frequency_cm-1": 414, "symmetry": "A2u (∥ c)", "relative_intensity": 4, "raman_active": false, "kinetic_energy": "O 76%", "motion": "turns BO₃ groups"}, {"frequency_cm-1": 662, "symmetry": "Eu (⊥ c)", "relative_intensity": 5, "raman_active": false, "kinetic_energy": "O 92%", "motion": "bends BO₃ groups"}, {"frequency_cm-1": 722, "symmetry": "A2u (∥ c)", "relative_intensity": 9, "raman_active": false, "kinetic_energy": "B 74%, O 26%", "motion": "bends BO₃ groups"}, {"frequency_cm-1": 1239, "symmetry": "Eu (⊥ c)", "relative_intensity": 100, "raman_active": false, "kinetic_energy": "B 74%, O 26%", "motion": "stretches B–O antisymmetrically"}, {"frequency_cm-1": 1239, "symmetry": "Eg", "relative_intensity": null, "raman_active": true, "kinetic_energy": "B 76%, O 24%", "motion": "stretches B–O antisymmetrically"}], "all_absorbing_lines_cm-1": [155, 178, 213, 354, 414, 662, 722, 1239], "their_relative_intensities": [2, 6, 7, 16, 4, 5, 9, 100]}, "ground_state": {"method": "r²SCAN", "program": "dft", "energy_above_hull_meV_per_atom": 0, "magnetic_order": "none"}, "notes_on_the_results": {"notes": ["The Born charges, as means over directions and each element's atoms, are 3.50 for In, 2.18 for B and −1.89 for O."]}, "run_times": {"this_property": ["r²SCAN DFPT Γ-point phonons, permittivity and Born charges with their ground state (10 atoms, 108 k-points, 144-point k-mesh for the field's response in a reduced basis): 1.8 min on 16 vCPUs (AMD EPYC)."]}}